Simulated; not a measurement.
{"formula": "Ga8BiAs7", "space_group": "F-43m", "property": "infrared spectrum", "method": {"name": "r²SCAN, from the harmonic vibrations at Γ and the Born charges", "program": "dft", "known_error": "In our tests of r²SCAN on 200 measured infrared and Raman lines of 41 crystals, half of the frequencies were within 1.6% and nine in ten within 7%, soft ones worst, but no intensity was compared with a measurement."}, "notes": ["By symmetry, the optical modes are 3A1 + 3E, seen in Raman spectra alone; 8T2, seen in both Raman and infrared spectra; and 4T1, seen in neither.", "Only a few kinds of bond are examined in naming a mode's motion, so it may also stretch others.", "The lines are at their harmonic, transverse frequencies. Stability away from Γ wasn't calculated. Intensities are areas, averaged over directions and for a mole of the formula as it's written. A relative one has the largest as 100, and is null where symmetry forbids the line. Only the main shares of the kinetic energy are given.", "The remaining notes are on the crystal's structure and ground state.", "Without spin–orbit coupling, the gap in r²SCAN of a compound of Pb, Bi or Po can be far wider than the real one, as it is in PbTe and Bi₂Te₃.", "With spin–orbit coupling a gap in r²SCAN is usually too narrow, so it needn't be nearer the real one than the gap without."], "caution": "Some of these results are doubtful; see the notes after them.", "values": {"infrared_active_lines": 8, "strongest_line_cm-1": null}, "structure": {"cell": {"a": 11.507}, "sites": [["Ga", "16e", 0.1312, 0.1312, 0.1312], ["Ga", "16e", 0.6246, 0.6246, 0.6246], ["Bi", "4a", 0, 0, 0], ["As", "4b", 0.5, 0.5, 0.5], ["As", "24g", 0.0001, 0.25, 0.25]], "relaxed_in": "r²SCAN", "starting_structure": "an ordered model of a disordered alloy, made by putting other elements into a structure from the Materials Project or the Crystallography Open Database and relaxing it with the learned potential PET-OMat"}, "ground_state": {"method": "r²SCAN", "program": "dft", "energy_above_hull_meV_per_atom": 37, "magnetic_order": "none"}, "notes_on_the_results": {"notes": ["In r²SCAN the least direct gap is only 0.22 eV, under our limit of 0.3 eV, below which the response to a field may not be converged. So the spectrum's numbers are only as calculated, and none but the number of lines counts as a value.", "The Born charges, as means over directions and each element's atoms, are 2.13 for Ga, −1.30 for Bi and −2.24 for As. A flat surface's strongest phonon polariton, at which the permittivity is −1, lies at 272 cm⁻¹.", "The highest longitudinal wave lies at 273 cm⁻¹.", "Spin–orbit coupling closes the gap in r²SCAN, so these values, which leave it out, may be far off."]}, "run_times": {"this_property": ["r²SCAN DFPT Γ-point phonons, permittivity and Born charges with their ground state (16 atoms, 5×5×5 k-mesh, 7×7×7 k-mesh for the density and further k-points of its own for the field's response): 3.0 min on 16 vCPUs (AMD EPYC)."]}}